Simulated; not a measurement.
{"formula": "KAgPuSe3", "space_group": "Cmcm", "property": "effective masses", "method": {"name": "r²SCAN+rVV10 without spin–orbit coupling or phonons, as the bare bands' conductivity masses, averaged over each edge's carriers at 300 K", "program": "The DFT code and BoltzTraP2 26.3.1", "known_error": "We have no test on magnets or on bands as narrow as its electrons', whose masses depend strongly on the functional, and whose real carriers often hop as small polarons."}, "notes": ["A carrier's mass is the harmonic mean over directions.", "The distance to the next band is the least at one k-point, among the states within 0.1 eV of the edge.", "The moments are held in their order, which a real crystal may have lost at 300 K. Another order, even of nearly the same energy, can halve or double a heavy mass.", "Values are capped at 50 mₑ. A heavier mass is only rough, and the interpolation's noise can make it far too light.", "In reality an actinide's 5f bands are much changed by spin–orbit coupling and by correlation, which are left out, so the figures for any edge that is made of them are only a rough guide.", "The remaining notes are on the crystal's structure and ground state.", "A partly filled 5f shell has several states in r²SCAN, and a calculation can end in one that is up to 0.1 eV per atom above the lowest, with another gap and another ranking of the magnetic orders.", "r²SCAN puts the filled 5f levels of plutonium too high and the empty ones too low, so the real gap may be much wider than r²SCAN's.", "r²SCAN+rVV10 can choose the wrong magnetic order, or give one to a crystal that really has none."], "caution": "Some of these results are doubtful; see the notes after them.", "values": {"electron_mass_mₑ": 8.5, "electron_masses_by_direction_mₑ": {"along a": 3.9, "along c": 10, "along b": "over 50"}, "electron_density_of_states_mass_mₑ": 7.3, "effective_density_of_conduction_states_at_300_K_per_cm3": 4.9e+20, "distance_to_the_next_conduction_band_of_its_spin_eV": 0.0, "hole_mass_mₑ": 1.8, "hole_masses_by_direction_mₑ": {"along c": 0.71, "along a": 4.0, "along b": "over 50"}, "hole_density_of_states_mass_mₑ": 2.9, "effective_density_of_valence_states_at_300_K_per_cm3": 1.2e+20, "distance_to_the_next_valence_band_of_its_spin_eV": 0.16}, "structure": {"cell": {"a": 4.232, "b": 14.174, "c": 10.789}, "sites": [["K", "4c", 0, 0.2528, 0.25], ["Ag", "4c", 0, 0.5426, 0.25], ["Pu", "4a", 0, 0, 0], ["Se", "4c", 0, 0.9306, 0.25], ["Se", "8f", 0, 0.3688, 0.5416]], "relaxed_in": "r²SCAN+rVV10", "starting_structure": "a calculated one from the Open Quantum Materials Database"}, "ground_state": {"method": "r²SCAN+rVV10", "program": "dft", "energy_above_hull_meV_per_atom": 0, "magnetic_order": "antiferromagnetic"}, "notes_on_the_results": {"notes": ["Electrons: 3.89 mₑ along a, 10.4 along c and over 1100 along b, with a harmonic mean of 8.48. Their density-of-states mass, with all bands and valleys, is 7.27 mₑ. At the edge's own wavevector, the next band of its spin lies 0.06 eV higher. Among the states within 0.1 eV of the edge, that vertical distance falls to zero.", "Holes: 0.71 mₑ along c, 3.97 along a and 230 along b, with a harmonic mean of 1.81. Their density-of-states mass, with all bands and valleys, is 2.89 mₑ. At the edge's own wavevector, the next band of its spin lies 0.25 eV lower. Among the states within 0.1 eV of the edge, that vertical distance falls to about 0.16 eV.", "The gap of these bands, 0.23 eV, is well under HSE06's, 0.95, so their edges may be other states than the real ones, or have other shapes.", "The magnetic cell is twice as large as the crystal's primitive cell. That folds the bands, so the next band can be the same one, brought from another wavevector.", "The remaining notes are on the crystal's structure and ground state.", "The ground state's moments on plutonium are the spins alone, without the orbital moments that spin–orbit coupling brings. The real moments on plutonium, and their order, may be quite different, or they may vanish.", "The ground state's band edges weren't searched for again with spin–orbit coupling, so its gap with that may be too wide."]}, "run_times": {"this_property": ["r²SCAN+rVV10 single point with band energies, 8 runs (24 atoms, 72 k-points, spin-polarised): from 84 s (bands at 24 k-points) to 13 min (bands at 160 k-points) on 16 vCPUs, summing to 65 min.", "BoltzTraP2, band interpolation and Boltzmann transport (24 atoms, 24 bands, 385 irreducible k-points): 6 s on 4 vCPUs (AMD EPYC).", "Together these used 17 vCPU-hours."]}}